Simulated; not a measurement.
{"subject": "AlN with S on 1.39% of the N sites (6.7×10²⁰ cm⁻³)", "series": ["Dopants on 1.39% of the N sites of AlN (6.7×10²⁰ cm⁻³)", "S on N in AlN"], "host": {"name": "AlN", "space_group": "P6_3mc", "conventional_vectors_ang": {"a": [3.107, 0.0, 0.0], "b": [-1.554, 2.691, 0.0], "c": [0.0, 0.0, 4.979]}, "about": "Its lattice was relaxed beforehand in our DFT code, with r²SCAN.", "conduction_edge_at": "Γ", "valence_edge_at": "Γ"}, "cell": {"about": "One neutral dopant in a periodic cell with the undoped lattice, so the dopants form an ordered array, all of them substitutional, with no pairs, clusters or compensating defects. It doesn't show whether so much can be dissolved, or how much of it would be active in a real sample. In particular, one neutral dopant can't form a negative DX centre by taking another's electron.", "formula": "Al72N71S", "nearest_dopants_apart_ang": 10.8, "vectors_ang": [[9.321, -5.382, 0.0], [0.0, -10.763, 0.0], [0.0, 0.0, -14.937]]}, "structure": {"method": "r²SCAN in VASP 6.6.1 (our patched build), on a k-mesh of 3×3×3, through Γ, with our own optimiser. PBEsol first relaxed 6 starts with no symmetry in a cell of 72 atoms: the dopant on its site, with its neighbours moved out or in, with a bond broken in either of two ways, and shaken. r²SCAN then relaxed the lowest few there, each with the symmetry that it nearly had, and the best once more with no symmetry and a bond stretched. The lowest, and up to three others that might be lower at this concentration, were then relaxed in this cell. A form with less symmetry is taken only if it's lower by about 0.03 eV. In r²SCAN, a dopant whose valence differs from the replaced atom's began with a moment, and unless one is given lost it, or was lower without it. A hybrid's own relaxation, which wasn't run, might trap a carrier that this leaves free.", "site": "N site, beside 4 Al", "point_group": "m", "keeps_the_site's_symmetry": false, "dopant's_move_ang": 0.1, "bonds_ang": ["Al 2.209", "Al 2.209", "Al 2.248", "Al 2.304"], "moment_bohr_magnetons": 1.0, "the_replaced_atom's_bonds_ang": ["Al 1.888", "Al 1.888", "Al 1.888", "Al 1.900"], "atoms_near_the_dopant_ang": ["S 0.000 0.000 0.000", "Al 1.849 -0.991 0.693", "Al 0.066 2.097 0.693", "Al 0.074 0.043 -2.247", "Al -1.885 -1.088 0.755", "N -3.076 0.118 -0.054", "N -1.436 -2.723 -0.054", "Al 0.088 0.051 3.091", "N -1.505 -0.869 -2.569", "N -1.477 -0.853 2.591", "N 1.667 -0.863 2.543", "N 0.086 1.875 2.543", "N 1.665 -0.870 -2.544", "N 0.078 1.877 -2.544", "N 1.687 -2.697 0.003", "N -1.492 2.810 0.003", "N 1.636 2.771 0.002", "N 3.218 0.031 0.002", "Al -3.029 0.058 -1.923", "Al -1.464 -2.652 -1.923", "Al -3.020 1.857 0.594", "Al 0.099 -3.543 0.594", "Al 1.650 -2.654 -1.906", "Al -1.474 2.757 -1.906", "Al 3.165 1.827 0.595", "Al 1.635 2.744 -1.907", "Al 3.194 0.044 -1.907"], "other_forms": [{"energy_over_it_eV": 0.46, "site": "N site, beside 4 Al", "point_group": "3m", "keeps_the_site's_symmetry": true, "dopant's_move_ang": 0.01, "bonds_ang": ["Al 2.231", "Al 2.231", "Al 2.231", "Al 2.254"], "moment_bohr_magnetons": 0.7}]}, "lattice_strain": {"method": "r²SCAN in VASP 6.6.1 (our patched build): the doped cell's stress, less the undoped cell's and corrected for the plane waves' cutoff and the forces left on its atoms, over the host's stiffness. This is the strain that would free the cell, to first order, averaged over the dopant's orientations. It includes the free carriers' own effect. The bands below are at the undoped lattice, and the gap's further change is the undoped host's under this strain, in r²SCAN.", "known_error": "Against measured lattices, for 17 dopants in Si, Ge, diamond, GaAs, GaSb and two oxides, the median error in the strain over the dopants' density was 0.25 Å³, or 9%, with every sign right, which passed our check. In those oxides, Nb's in SrTiO₃ was 1% too large, and Sn's in In₂O₃ 37% too small. It has no layered host.", "mean_linear_strain_percent": 0.324, "by_axis_percent": {"across c": 0.264, "along c": 0.444}, "linear_strain_over_the_dopants'_density_ang3": 4.86, "gap's_further_change_eV": -0.079}, "bands": {"method": "Each method is a self-consistent run in VASP 6.6.1 (our patched build) on the structure above, with a Gaussian smearing of 0.08 eV and no spin–orbit coupling. Our own script unfolds its orbitals by projecting them on the host's Bloch states. A doped cell's band edge is where most of the weight of the host's edge state has gone, so the dopant's own states may lie in the gap beyond it. Where the dopant splits degenerate states, an edge or valley is the mean of those that fold onto one k-point of the cell. Changes are from the same cell with no dopant, and an edge's own shift is against the mean potential at the cores of the host's atoms beyond the dopant's neighbours. A share on an atom is that of the weight within all the atoms' spheres. Carriers count as free where over half of their orbital (or 35%, if that gives a whole number of them) lies on the host's few states nearest the edge, or nearly all on its nearest dozen, and the edge itself holds some. Two filled orbitals that share one such state evenly count as one. The plane waves reach 430 eV, with the PAW files Al_GW, N_GW and S_GW. The array folds host states near the conduction edge onto each other, and the dopant's self-consistent potential mixes them. The scattering potential is the root-mean-square matrix element between those that first become nearly level, about 0.50 eV from the edge and 0.42 Å⁻¹ apart, times the cell's volume. Where a second band is nearly level at the same wavevector, the mean includes the element with it too, which may be zero by symmetry. In the Born approximation the rate of scattering between them goes as its square. It isn't a mobility, and says nothing of scattering between other states. It's left out where the dopant mixes them strongly with further levels. Levels are from the doped cell's valence edge, and their ranges are over the k-points that were run. The dopant's own are the states with over a quarter of their weight on it, within the energies that were looked at.", "known_error": "Which of a dopant's carriers are bound, and its own levels, weren't checked against measurements, and one dopant in a cell can't be a mixture of charge states. Mo on 6.25% of In₂O₃'s In sites has no free electrons here in HSE06, though measured Mo-doped films have 2 to 5×10²⁰ cm⁻³. In our tests on F in ZnO and Al in Si, a cutoff of 620 eV with finer grids moved the meta-GGAs' change of gap, Fermi level and mass by at most 1%. For Al in 54 atoms of Si, a finer k-mesh moved HSE06's by 3%, 1% and under 1%. The array's shape matters. For 147 dopants in two shapes of cell, scaled to one concentration, r²SCAN's change of gap differed by a median of 0.012 eV (28% of it), and for one in ten by over 0.04 eV, or more than its own size.", "r²SCAN, a meta-GGA": {"k_mesh": "3×3×3, through Γ", "spin": "It was started with a moment, and the array's moments are all parallel. An edge's level is the two spins' mean.", "outcome": "It gives no free carriers.", "moment_bohr_magnetons": {"cell": 1.0, "in_the_dopant's_sphere": 0.0, "in_its_neighbours'": 0.12}, "undoped_gap_eV": 4.882, "gap_change_eV": 0.053, "conduction_edge": {"shift_eV": 0.038, "weight_kept_percent": 84, "on_the_dopant_percent": 0.6, "split_in_the_majority_spin_between": [{"shift_eV": -1.007, "weight_percent": 13}, {"shift_eV": 0.101, "weight_percent": 84}], "minority_spin_over_majority_eV": -0.125}, "valence_edge": {"shift_eV": -0.015, "weight_kept_percent": 98, "on_the_dopant_percent": 1.5, "minority_spin_over_majority_eV": 0.008}, "gap_between_the_cell's_filled_and_empty_bands_at_the_k_points_run_eV": 0.836, "conduction_band_at_the_level_that_one_electron_for_each_dopant_would_reach": {"slope_over_the_undoped_band's": 0.94, "at_each_pair_of_k_points": [0.95, 0.94, 0.94, 0.94], "with_only_the_seven_nearest_put_down_to_the_array": 0.92, "with_the_array's_own_slowing": 0.88, "weight_kept_percent": 87, "on_the_dopant_percent": 1.3, "mostly_in_its_shell": "d", "on_the_replaced_atom_when_undoped_percent": 0.7}, "scattering_potential_for_electrons_eV_ang3": 83.0, "impurity_bands_in_the_gap": [{"spin": "majority", "mean_eV": 4.0, "range_eV": [3.89, 4.04], "filled_percent": 100, "on_the_dopant_percent": 0, "on_its_neighbours_percent": 21, "can_hold_electrons": 1}], "energies_looked_at_eV": [-1.2, 7.8], "notes": ["The cell's own gap is narrower than that between these edges, since other states lie between them."]}, "TASK, a meta-GGA made for band gaps": {"k_mesh": "3×3×3, through Γ", "spin": "It was started with a moment, and the array's moments are all parallel. An edge's level is the two spins' mean.", "outcome": "It gives no free carriers.", "moment_bohr_magnetons": {"cell": 1.0, "in_the_dopant's_sphere": 0.0, "in_its_neighbours'": 0.13}, "undoped_gap_eV": 5.874, "gap_change_eV": 0.035, "conduction_edge": {"shift_eV": 0.019, "weight_kept_percent": 88, "on_the_dopant_percent": 0.5, "split_in_the_majority_spin_between": [{"shift_eV": -1.558, "weight_percent": 8}, {"shift_eV": 0.078, "weight_percent": 87}], "minority_spin_over_majority_eV": -0.118}, "valence_edge": {"shift_eV": -0.016, "weight_kept_percent": 98, "on_the_dopant_percent": 1.4, "minority_spin_over_majority_eV": 0.009}, "gap_between_the_cell's_filled_and_empty_bands_at_the_k_points_run_eV": 1.412, "conduction_band_at_the_level_that_one_electron_for_each_dopant_would_reach": {"slope_over_the_undoped_band's": 0.92, "at_each_pair_of_k_points": [0.86, 0.92, 0.92, 0.92], "with_only_the_seven_nearest_put_down_to_the_array": 0.88, "with_the_array's_own_slowing": 0.82, "weight_kept_percent": 81, "on_the_dopant_percent": 1.6, "mostly_in_its_shell": "d", "on_the_replaced_atom_when_undoped_percent": 0.8}, "scattering_potential_for_electrons_eV_ang3": 98.0, "impurity_bands_in_the_gap": [{"spin": "majority", "mean_eV": 4.41, "range_eV": [4.33, 4.44], "filled_percent": 100, "on_the_dopant_percent": 0, "on_its_neighbours_percent": 22, "can_hold_electrons": 1}], "energies_looked_at_eV": [-1.2, 8.9], "notes": ["The cell's own gap is narrower than that between these edges, since other states lie between them."]}, "LAK, a meta-GGA made for gaps and bonding": {"k_mesh": "3×3×3, through Γ", "spin": "It was started with a moment, and the array's moments are all parallel. An edge's level is the two spins' mean.", "outcome": "It gives no free carriers.", "moment_bohr_magnetons": {"cell": 1.0, "in_the_dopant's_sphere": 0.0, "in_its_neighbours'": 0.12}, "undoped_gap_eV": 5.366, "gap_change_eV": 0.044, "conduction_edge": {"shift_eV": 0.027, "weight_kept_percent": 87, "on_the_dopant_percent": 0.5, "split_in_the_majority_spin_between": [{"shift_eV": -1.375, "weight_percent": 9}, {"shift_eV": 0.086, "weight_percent": 87}], "minority_spin_over_majority_eV": -0.116}, "valence_edge": {"shift_eV": -0.017, "weight_kept_percent": 98, "on_the_dopant_percent": 1.3, "minority_spin_over_majority_eV": 0.007}, "gap_between_the_cell's_filled_and_empty_bands_at_the_k_points_run_eV": 1.23, "conduction_band_at_the_level_that_one_electron_for_each_dopant_would_reach": {"slope_over_the_undoped_band's": 0.93, "at_each_pair_of_k_points": [0.94, 0.93, 0.93, 0.93], "with_only_the_seven_nearest_put_down_to_the_array": 0.9, "with_the_array's_own_slowing": 0.86, "weight_kept_percent": 85, "on_the_dopant_percent": 1.6, "mostly_in_its_shell": "d", "on_the_replaced_atom_when_undoped_percent": 0.7}, "scattering_potential_for_electrons_eV_ang3": 87.0, "impurity_bands_in_the_gap": [{"spin": "majority", "mean_eV": 4.09, "range_eV": [4.01, 4.12], "filled_percent": 100, "on_the_dopant_percent": 0, "on_its_neighbours_percent": 22, "can_hold_electrons": 1}], "energies_looked_at_eV": [-1.2, 8.2], "notes": ["The cell's own gap is narrower than that between these edges, since other states lie between them."]}, "no_result": {"HSE06": "It wasn't run in this cell."}, "agreement": "The methods agree on the number of free carriers. At the undoped lattice the gap widens in r²SCAN, TASK and LAK."}, "run_times": ["PBEsol relaxation of a doped cell in VASP, 6 runs (72 atoms): 145 to 376 s each on 8 vCPUs (AMD EPYC, Intel Xeon).", "r²SCAN relaxation of a doped cell in VASP, 5 runs (72 to 144 atoms): 565 to 5,564 s each on 32 vCPUs (AMD EPYC, Intel Xeon).", "r²SCAN bands of the doped cell in VASP (144 atoms): 2,217 s on 32 vCPUs (AMD EPYC).", "r²SCAN bands of the undoped cell in VASP (144 atoms): 702 s on 32 vCPUs (AMD EPYC).", "TASK bands of the doped cell in VASP (144 atoms): 2,061 s on 32 vCPUs (AMD EPYC).", "TASK bands of the undoped cell in VASP (144 atoms): 846 s on 32 vCPUs (Intel Xeon).", "LAK bands of the doped cell in VASP (144 atoms): 3,236 s on 32 vCPUs (AMD EPYC).", "LAK bands of the undoped cell in VASP (144 atoms): 927 s on 32 vCPUs (AMD EPYC).", "r²SCAN stress of the doped cell in VASP (144 atoms): 4,180 s on 32 vCPUs (AMD EPYC).", "r²SCAN stress of the undoped cell in VASP (144 atoms): 2,342 s on 32 vCPUs (AMD EPYC)."]}